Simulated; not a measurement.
{"formula": "FeIr3Zn2", "space_group": "Cmmm", "property": "electric field gradients and quadrupole couplings", "method": {"name": "r²SCAN", "program": "dft", "known_error": "These runs use the DFT code's usual PAW data, as the ground state did."}, "notes": ["The gradients are for atoms at rest. Vzz is the tensor's principal value of largest size. A coupling is the size of eQVzz/h, for the isotope's tabulated quadrupole moment Q (Stone, IAEA, INDC(NDS)-0833, 2021). A site's number counts its element's sites in the structure's order.", "Spin–orbit coupling is left out, which can move the gradients at and beside Ir. In our tests it moved some heavy elements' by next to nothing, and Bi's in Bi₂Se₃ by over half.", "The gradients are those of the magnetic state, whose order, uneven filling of the orbitals or slight distortion can give a site a gradient or an asymmetry that the structure's symmetry forbids. Where it makes a site's atoms differ, the largest is given. An NQR line leaves out the hyperfine field of that order, which would split it.", "The remaining notes are on the crystal's structure and ground state.", "r²SCAN puts the magnetic metals Cr, Fe and Co too low in energy beside many of their compounds, so one that has been made can seem unstable, most of all where that element is among its competing phases.", "r²SCAN can give a metal moments that are too large, or that the real one lacks, and can choose the wrong order."], "caution": "Some of these results are doubtful; see the notes after them.", "values": {"sites": {"Fe": {"Vzz_1e21_V_per_m2": 0.09, "asymmetry": 0.21}, "Ir1": {"Vzz_1e21_V_per_m2": 3.03, "asymmetry": 0.14, "Vzz_axis": "along b", "isotope": "191Ir", "quadrupole_coupling_size_MHz": 59.9, "highest_NQR_line_MHz": 30.0}, "Ir2": {"Vzz_1e21_V_per_m2": -2.34, "asymmetry": 0.56, "Vzz_axis": "at 79° to its shortest bond (to Fe)", "isotope": "191Ir", "quadrupole_coupling_size_MHz": 46.1, "highest_NQR_line_MHz": 24.2}, "Zn1": {"Vzz_1e21_V_per_m2": 0.4, "asymmetry": 0.23, "isotope": "67Zn", "quadrupole_coupling_size_MHz": 1.18, "highest_NQR_line_MHz": 0.349}, "Zn2": {"Vzz_1e21_V_per_m2": -0.86, "asymmetry": 0.93, "isotope": "67Zn", "quadrupole_coupling_size_MHz": 2.53, "highest_NQR_line_MHz": 0.677}, "Zn3": {"Vzz_1e21_V_per_m2": 0.64, "asymmetry": 0.45, "isotope": "67Zn", "quadrupole_coupling_size_MHz": 1.89, "highest_NQR_line_MHz": 0.546}}}, "structure": {"cell": {"a": 4.238, "b": 12.738, "c": 5.994}, "sites": [["Fe", "4i", 0, 0.165, 0], ["Ir", "4k", 0, 0, 0.2494], ["Ir", "8n", 0, 0.3324, 0.2459], ["Zn", "2b", 0.5, 0, 0], ["Zn", "2c", 0.5, 0, 0.5], ["Zn", "4j", 0, 0.1671, 0.5]], "relaxed_in": "r²SCAN", "starting_structure": "a calculated one from the Alexandria database"}, "ground_state": {"method": "r²SCAN", "program": "dft", "energy_above_hull_meV_per_atom": 22, "magnetic_order": "antiferromagnetic", "kind_of_order_is_decided_in_this_method": false}, "notes_on_the_results": {"notes": ["At Ir2, a coarser mesh of k-points changes the gradient by 7%.", "By Löwdin's projections in the DFT code, Ir1's d orbitals hold 8.35 electrons, and dxy + dx²−y² − (dxz + dyz)/2 − dz² is +0.09, with z along the axis of Vzz; Ir2's d orbitals hold 8.31 electrons, and dxy + dx²−y² − (dxz + dyz)/2 − dz² is −0.07, with z along the axis of Vzz. These counts move charge from anions to cations, so they compare only between sites with like neighbours, and to about 0.03 electron. A positive imbalance makes Vzz more positive, but uneven p orbitals, which aren't counted, often outweigh it.", "The gradient at Ir1 and Ir2 is less sure than the known error says.", "At Fe, Zn1, Zn2 and Zn3, a coarser mesh of k-points may change the gradient by up to a quarter, or by 0.04 × 10²¹ V/m² where it is small.", "Where the asymmetry is near 1, Vzz's sign and axis say little.", "The remaining notes are on the crystal's structure and ground state.", "The magnetic order is undecided, since the lowest states are too close to rank with confidence."]}, "run_times": {"this_property": ["r²SCAN single point with electric field gradients (24 atoms, 576 k-points, spin-polarised): 1.9 min on 16 vCPUs (AMD EPYC).", "r²SCAN single point with electric field gradients on a coarser k-mesh as a check (24 atoms, 288 k-points, spin-polarised): 2.2 min on 16 vCPUs (Intel Xeon).", "r²SCAN single point (24 atoms, 288 k-points, spin-polarised): 97 s on 16 vCPUs (Intel Xeon).", "Together these used 92 vCPU-minutes."]}}